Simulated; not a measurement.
{"formula": "Li2PbUBr8", "space_group": "P-1", "property": "magnetic ground state among collinear orders", "method": {"name": "r²SCAN+U (U = 1 eV on uranium)", "program": "dft", "known_error": "On oxides and halides of Ce and uranium we have tested it on only two measured magnets, which are too few to give its error."}, "notes": ["The moments are spins alone, and a site's is that within a sphere whose radius is about 0.4 of its atom's shortest bond.", "A label such as Br3 counts that element's sites, in the structure's order.", "The values with spin–orbit coupling rest on a further run, with no atom moved and the spins started along c. All the others leave it out. A small change in an actinide's spin doesn't show that the coupling matters little.", "The moments on uranium are the spins alone, without the orbital moment, which opposes the spin and is usually as large or larger. The real moments on uranium, and their order, may be quite different, or they may vanish.", "In our tests on UO₂, CeO₂ and CeF₃, the gap in r²SCAN+U was about 1 to 3 eV too narrow (against the measured gaps in Chen and Kaltsoyannis, J. Phys. Chem. C 126, 11426, 2022; Lukens et al., Chemical Science, 2023; and Itoh et al., Journal of Luminescence, 2009)."], "caution": "Some of these results are doubtful; see the notes after them.", "values": {"magnetic_order": "ferromagnetic", "kind_of_order_is_decided_in_this_method": false, "net_moment_μB_per_formula_unit": 2.0, "magnetisation_T": 0.058, "site_moments_μB": {"U": 1.95, "Br3": -0.03}, "with_spin_orbit": {"sizes_of_spin_moments_μB": {"U": 1.83}, "net_spin_moment_μB_per_formula_unit": 1.9}, "without_it_on_the_same_k_points": {"sizes_of_spin_moments_μB": {"U": 1.95}, "net_spin_moment_μB_per_formula_unit": 2.0}, "list_of_orders": [{"order": "spins opposed in none of the U–U pairs at 6.91 Å, none at 7.07 Å and all at 8.83 Å", "energy_meV_per_magnetic_atom": -0.2}, {"order": "spins opposed in all of the U–U pairs at 6.91 Å, all at 7.07 Å and all at 8.83 Å", "energy_meV_per_magnetic_atom": -0.2}, {"order": "spins opposed in all of the U–U pairs at 6.91 Å, all at 7.07 Å and none at 8.83 Å", "energy_meV_per_magnetic_atom": -0.1}, {"order": "spins opposed in none of the U–U pairs at 6.91 Å, all at 7.07 Å and all at 8.83 Å", "energy_meV_per_magnetic_atom": -0.1}, {"order": "parallel spins", "energy_meV_per_magnetic_atom": 0}]}, "structure": {"cell": {"a": 6.908, "b": 7.071, "c": 8.829, "alpha": 72.39, "beta": 90.02, "gamma": 78.34}, "sites": [["Li", "2i", 0.4553, 0.354, 0.1717], ["Pb", "1a", 0, 0, 0], ["U", "1b", 0, 0, 0.5], ["Br", "2i", 0.1059, 0.255, 0.2047], ["Br", "2i", 0.1199, 0.2301, 0.6734], ["Br", "2i", 0.3719, 0.7528, 0.5498], ["Br", "2i", 0.4053, 0.7342, 0.0651]], "relaxed_in": "r²SCAN+U (U = 1 eV on uranium)", "starting_structure": "a calculated one from the Alexandria database"}, "ground_state": {"method": "r²SCAN+U", "program": "dft", "energy_above_hull_meV_per_atom": 27}, "notes_on_the_results": {"notes": ["By their coarse meshes of k-points, the list's energies can be several meV off.", "The lowest orders that were compared lie within 1 meV per magnetic atom of each other, so in this method the crystal would order only below about 10 K, if at all, unless other pairs of spins couple more strongly.", "The magnetic order is undecided, since the lowest states are too close to rank with confidence. One of them has opposed spins and no net moment, and the values are for another.", "This is the lowest state found from nine collinear starts. The list's distances and energies, per U, are from rougher runs with fewer k-points, on the structure relaxed from parallel spins. With the full k-points, and relaxed only where that promised a gain, the best other state lies within 0.1 meV per U of it. The gap depends on the order: in r²SCAN+U and on the same k-points, another state, with opposed spins and no net moment, has a gap that is 0.08 eV wider. The list leaves out further states, from −0.1 up.", "The electrons with a U may settle in several states, and this is the lowest that a search found in this cell."]}}